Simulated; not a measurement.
{"formula": "PdAs2", "space_group": "Pa-3", "property": "vacancy", "of": {"defect": "Pd vacancy", "ends_as": "As on Pd's site beside a vacancy of As", "charge": 0}, "method": {"name": "r²SCAN supercell, relaxed in a fixed cell", "program": "dft", "known_error": "In 25 pure metals the vacancy's energy was 0.3 eV from the measured one on average and up to 1.1 eV off; no alloy or metallic compound was checked, and of magnetic compounds only two oxides, whose O vacancies were 0.3 and 0.9 eV too high."}, "notes": ["It is in a supercell of 48 atoms that repeats every 10.4 Å.", "In the compound the chemical potential of Pd is at most its element's, and wherever it is lower, the vacancy costs less by as much."], "values": {"formation_energy_with_its_atom_put_in_its_element_eV": 3.1, "the_same_with_no_atom_moved_eV": 3.94, "element_as": "fcc Pd (space group Fm-3m, ferromagnetic in r²SCAN, unlike the real metal; the moments lower that metal by about 10 meV per Pd atom)", "change_of_net_moment_muB": 0.0}, "structure": {"cell": {"a": 6.028}, "sites": [["Pd", "4a", 0, 0, 0], ["As", "8c", 0.3841, 0.3841, 0.3841]], "relaxed_in": "r²SCAN", "starting_structure": "a measured one from the Crystallography Open Database"}, "ground_state": {"method": "r²SCAN", "program": "dft", "energy_above_hull_meV_per_atom": 0, "magnetic_order": "none"}, "notes_on_the_results": {"notes": ["Relaxing moves the nearest atoms: 6 As by between 2.36 Å inwards and 0.12 Å outwards. One As atom moves into the empty site and leaves its own, so the defect is an antisite beside a vacancy of As. The distances that shorten by 0.4 Å or more, to under 3.6 Å, are 1 As–As from 5.04 to 2.48 Å, 2 As–As from 3.69 to 2.60 Å and 2 As–As from 3.42 to 2.64 Å.", "A learned potential (PET-OMat) gave DFT its first guess. It also pushed the atoms around this vacancy to look for other minima, and the lowest that it reached in that way led DFT to the form that counts. Such a search can miss a still lower one. Also relaxed: the same site from its first guess, 0.71 eV higher (its largest move is As's 0.10 Å). That comparison is only on the relaxation's coarser k-points."]}, "run_times": {"this_property": ["The learned potential PET-OMat, relaxations of a supercell with a vacancy (47 atoms, 1 defect position): 33 s on 16 vCPUs (AMD EPYC).", "r²SCAN relaxation in a fixed cell, 3 runs (3×3×3 k-mesh): from 21 s (47 atoms, 4 steps) to 88 s (47 atoms, 5 steps) on 16 vCPUs (AMD EPYC), summing to 3.2 min.", "r²SCAN single point, 6 runs (47 atoms): from 16 s (3×3×3 k-mesh) to 6.1 min (6×6×6 k-mesh) on 16 vCPUs (AMD EPYC), summing to 11 min.", "r²SCAN single point, 2 runs (12 atoms): 8 s (108 k-points) and 40 s (864 k-points) on 4 vCPUs (AMD EPYC).", "Together these used 4.0 vCPU-hours.", "Its runs, timed or not, include those on the perfect crystal, but not any shared ones behind its element's energy."]}}